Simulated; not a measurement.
{"formula": "Zr4BS3", "space_group": "Cmmm", "property": "plasma frequency and Fermi velocity", "method": {"name": "r²SCAN", "program": "The DFT code and BoltzTraP2 26.3.1", "known_error": "In our tests on 28 metals, its plasma frequencies missed the measured ones by 13% in the median and were mostly too high, most of all in the magnets Fe and FeSn, at 1.7 and 2.6 times the measured."}, "notes": ["BoltzTraP2 interpolated the bands from 1612 irreducible k-points. The sums over the Fermi surface are at 300 K, without spin–orbit coupling. The plasma frequency is Drude's, unscreened. All electrons are taken to have one mean free path λ, which isn't calculated. Correlations that make electrons heavier are left out."], "structure": {"cell": {"a": 7.438, "b": 10.417, "c": 3.603}, "sites": [["Zr", "4g", 0.2856, 0, 0], ["Zr", "4j", 0, 0.2776, 0.5], ["B", "2c", 0.5, 0, 0.5], ["S", "2d", 0, 0, 0.5], ["S", "4e", 0.25, 0.25, 0]], "relaxed_in": "r²SCAN", "starting_structure": "a calculated one from the Alexandria database"}, "values": {"plasma_frequency_eV": 3.67, "rms_fermi_velocity_1e5_m_per_s": 4.85, "resistivity_times_mean_free_path_1e-16_ohm_m2": 19.6, "lowest_plasma_frequency_eV": 2.59, "highest_plasma_frequency_eV": 5.05, "resistivity_times_mean_free_path_along_best_axis_1e-16_ohm_m2": 11.8, "resistivity_times_mean_free_path_along_worst_axis_1e-16_ohm_m2": 29.3}, "ground_state": {"method": "r²SCAN", "program": "dft", "energy_above_hull_meV_per_atom": 70, "magnetic_order": "none"}, "notes_on_the_results": {"notes": ["The plasma frequency is 5.05 eV along c, 2.87 along a and 2.59 along b, with a root mean square of 3.67. On their own k-mesh, these sums have 0.38 states per eV and atom at the Fermi level.", "The resistivity times λ is 11.8 × 10⁻¹⁶ Ω m² along c, 29.3 along b and 29.3 along a, with a harmonic mean of 19.6."]}, "run_times": {"this_property": ["r²SCAN single point with band energies (8 atoms, 324 k-points, bands at 100 k-points): 10 s on 4 vCPUs (AMD EPYC).", "r²SCAN single point with band energies, 6 runs (8 atoms, 324 k-points): from 8 s (bands at 320 k-points) to 28 s (bands at 593 k-points) on 16 vCPUs, summing to 78 s.", "BoltzTraP2, band interpolation and Boltzmann transport, 4 runs (8 atoms, 5 bands): from 3 s (100 irreducible k-points) to 13 s (1,612 irreducible k-points) on 4 vCPUs (AMD EPYC), summing to 25 s.", "Together these used 23 vCPU-minutes."]}}